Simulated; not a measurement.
{"formula": "MoOF2", "space_group": "Immm", "property": "one free layer's structure and bands, and the energy to peel it off the crystal", "method": {"name": "r²SCAN+U+rVV10 (U = 2.7 eV on Mo)", "program": "dft", "known_error": "Layers with moments or a Hubbard U are all but untested against measurement, and in our tests of r²SCAN+rVV10 on others its exfoliation energies lay within the wide scatter of measurements for three crystals and 35% under the one measurement for a fourth, and of gapless layers only graphene has been compared, whose work function it put 0.3 eV too low."}, "notes": ["The layer's gap and levels depend on the Hubbard U, and on the program: in our tests on three such layers, two programs' gaps differed by 0.03 to 0.5 eV.", "The layer's values leave out spin–orbit coupling.", "The free layer keeps the order of spins that it has within the crystal, though the crystal as a whole is antiferromagnetic, and no other was tried.", "The shortest contact between the crystal's layers is O–F.", "The layer was relaxed with about 14 Å of vacuum between its images, keeping its symmetry, and wasn't tested for distortions or unstable vibrations. Its cell is converged to about 0.3% by its stress, with any steps made between relaxations in fixed cells.", "The space group and the ground state are the bulk crystal's, as are the sizes of the errors in the later notes, though their warnings about the method hold for the layer too.", "The remaining notes are on the crystal's structure and ground state.", "r²SCAN+U+rVV10 can choose the wrong magnetic order, or give one to a crystal that really has none."], "caution": "The crystal's structure or ground state is in some doubt; see the notes after the results.", "structure": {"free_layer": {"layer_group_in_its_standard_setting": "pmmm", "cell": {"a": 3.784, "b": 6.521, "gamma": 90.0}, "columns": ["element", "x", "y", "height_Å", "moment_within_its_sphere_μB"], "atoms": [["Mo", 0.5, 0.25, 0.0, 1.14], ["Mo", 0.5, 0.75, 0.0, 1.14], ["O", 0.0, 0.25, 0.0, -0.19], ["O", 0.0, 0.75, 0.0, -0.19], ["F", 0.5, 0.0, -1.267, 0.04], ["F", 0.5, 0.5, -1.267, 0.04], ["F", 0.5, 0.0, 1.267, 0.04], ["F", 0.5, 0.5, 1.267, 0.04]], "relaxed_in": "r²SCAN+U+rVV10 (U = 2.7 eV on Mo)"}, "bulk_crystal": {"cell": {"a": 3.274, "b": 3.778, "c": 8.376}, "sites": [["Mo", "2a", 0, 0, 0], ["O", "2d", 0.5, 0, 0.5], ["F", "4j", 0.5, 0, 0.1511]], "relaxed_in": "r²SCAN+U+rVV10 (U = 2.7 eV on Mo)", "starting_structure": "a calculated one from the Open Quantum Materials Database"}}, "values": {"exfoliation_energy_meV_per_Å2": 21.4, "exfoliation_energy_meV_per_atom": 66, "layer_band_gap_eV": 0.0, "layer_states_at_fermi_level_per_eV_per_atom": 0.1, "layer_gap_of_one_spin_eV": 4.85, "layer_work_function_eV": 5.7, "layer_magnetic_order": "ferromagnetic", "layer_net_moment_μB_per_formula_unit": 2.0, "layer_thickness_between_outermost_nuclei_Å": 2.53, "layer_strain_when_freed_percent": {"least": -0.4, "greatest": 0.2}, "layer_spacing_in_the_crystal_Å": 4.19, "shortest_contact_between_layers_Å": 2.92}, "ground_state": {"method": "r²SCAN+U+rVV10", "program": "dft", "energy_above_hull_meV_per_atom": 86, "magnetic_order": "antiferromagnetic", "kind_of_order_is_decided_in_this_method": false}, "notes_on_the_results": {"notes": ["The layer is a half-metal, whose Fermi level lies in the gap of one spin.", "The cell given is the layer's magnetic one, with 2 times the area of its chemical cell.", "Its electrons with a Hubbard U keep the orbitals that they fill in the crystal.", "The remaining notes are on the crystal's structure and ground state.", "The crystal's relaxation began in space group C2/m with 8 atoms in the primitive cell, and ended within 0.03 Å of the higher symmetry of space group Immm.", "Another structure of this formula, one from our own calculations in space group Pbam, lies 7 meV per atom below the crystal.", "The magnetic order is undecided, since the states that were compared may fill their orbitals differently.", "A U works against bonds between atoms of Mo or W, and favours moments in their place. In this crystal, atoms of Mo or W have moments, and their polyhedra share edges or faces. Not all such neighbours really bond. But if these do, their moments, their couplings and the gap may be false, and a form with shorter bonds may be more stable. An oxide may also seem much more stable than it is: of 36 with such moments, the U lowered the energy above the hull in 28, and by over 100 meV per atom in 11.", "The crystal comes out as a metal with its U, which suits insulators: a U favours moments, and an order of charges or orbitals that would open a gap can be missed."]}, "run_times": {"this_property": ["r²SCAN+U+rVV10 single point, 9 runs (spin-polarised): from 28 s (8 atoms, 135 k-points, cell with vacuum) to 3.4 min (16 atoms, 1,080 k-points) on 16 vCPUs, summing to 13 min.", "r²SCAN+U+rVV10 relaxation in a fixed cell, 4 runs (8 atoms, 135 k-points, spin-polarised, cell with vacuum, 3 steps): 29 to 37 s each on 16 vCPUs (AMD EPYC), summing to 2.2 min.", "r²SCAN+U+rVV10 single point with band energies, 2 runs (8 atoms, 135 k-points, spin-polarised, cell with vacuum): 28 s (bands at 15 k-points) and 36 s (bands at 134 k-points) on 16 vCPUs (AMD EPYC).", "Together these used 4.4 vCPU-hours."]}}